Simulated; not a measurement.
{"step": "SiH(CH3)2* → Si(CH3)2* + H*", "face": "Ir(111)", "about": "Part of a network of reactions for the thermal atomic layer deposition of Ir on itself. The slab was cut from the crystal at rev-vdW-DF2's lattice (a = 3.859 Å), and is 11.1 Å thick, with its lowest 67% of atoms held. In rev-vdW-DF2's tests of this slab with Cl, CO and an adatom, a finer k-mesh than the energies' moved an energy of adsorption by up to 0.02 eV (1.0%), a wider cell (where the site was the same) by 0.05 eV (2.3%), and more held layers by 0.06 eV (2.9%), where the percentages are of those energies' mean size.", "method": "Plane-wave PAW DFT in our DFT code. rev-vdW-DF2 made the structures and vibrations, from starts that learned potentials proposed, and r²SCAN+rVV10, optB88-vdW and RPBE are single points on those structures. optB88-vdW is close kin to rev-vdW-DF2, so their agreement shows little, and RPBE has no dispersion, so it binds large fragments too weakly. A star marks what is adsorbed. Each fragment is alone in its cell on a clean face, where a film that grows is crowded and rough. Energies are electronic, with no zero-point energy unless they say so. The slab is Ir96, with its lowest 64 atoms held, in a cell of 1.03 nm² by 27.5 Å, with a dipole correction. Its k-mesh is 2×2 shifted for structures and 3×3 shifted for energies, which are extrapolated from a Gaussian smearing of 0.2 eV. Each energy had a search for lower electronic states. rev-vdW-DF2's also tested for a magnet, and the other methods have spin only where it found one. Wavenumbers are with the slab held still, so by the reduced mass the stretch of a bond to one of its atoms is too low, by up to about half where that atom is much the lighter. Reactants and products are each at their lowest found, and apart, from runs that aren't among those timed here. Atoms count as bonded within 1.22 times the sum of their covalent radii plus 0.1 Å, and hollows of different stacking aren't told apart.", "search": "The learned potential PET-MAD began 18 scans and 40 guesses with the bonds half made, and refined the lowest. DFT tried 1 of the lowest paths, and a lower one may exist. Moves between sites and conformers are taken to be faster than the step. One calculator jumped between all these structures, which is the likely cause of any warning on its trajectory's energy.", "known_errors": ["Against 15 barriers of small molecules on Ru, Rh, Ir and NiAl, derived from measurements (three are those of functionals that match molecular beams, one of them RPBE), the mean absolute error was 0.41 eV (46% of the mean size) in rev-vdW-DF2, 0.50 (55%) in r²SCAN+rVV10, 0.35 (39%) in optB88-vdW and 0.16 (18%) in RPBE. On average rev-vdW-DF2 put the 7 from the gas 0.56 eV (77%) too low, the 5 splittings on the surface 0.29 eV (31%) too low and the 3 recombinations 0.28 eV (22%) too high. In rev-vdW-DF2, 29 differences between them of over 0.2 eV (0.87 on average) were 58% off, and 86% had the right sign. So rev-vdW-DF2 missed our pass mark (0.2 eV and 25%, with differences under 50% off and 85% right in sign). RPBE met it. Trends between faces are barely tested. No measured case had a halogen, a precursor or a large ligand, or was on Mo or a silicide.", "A random 162 steps were searched again on PET-MAD alone, about three times as hard and from another seed. In rev-vdW-DF2 its top was over 0.1 eV lower (about 14% of a typical barrier) in 24, and that much higher in 11. Only 10 of the lower ones were converged saddles that lead to the products, and those were at most 0.5 eV lower.", "As a test of the program alone, VASP made r²SCAN+rVV10 single points on the same structures for 1099 steps of smaller fragments without spin. Its barriers differed from our DFT code's by a mean 0.004 eV (0.6% of their mean size), and by at most 0.03."], "outcome": "In DFT a rough band between a minimum of the reactants and one of the products showed no saddle above both, so the top is the highest minimum on it.", "top_above_the_reactants_eV": {"rev-vdW-DF2": 0.0, "r²SCAN+rVV10": 0.0, "optB88-vdW": 0.0, "RPBE": 0.0, "range": "0.00 eV, of values near zero (0.00 eV without RPBE)"}, "reaction_energy_eV": {"rev-vdW-DF2": -1.12, "r²SCAN+rVV10": -1.27, "optB88-vdW": -1.0, "RPBE": -1.03, "range": "0.27 eV, 24% of their mean size (0.27 eV without RPBE)", "signs": "agree"}, "rates": {"about": "By transition-state theory, at kT/h over the highest in free energy of the top and the two sides, with no tunnelling, diffusion or count of equivalent paths. Where two fragments meet, a constant is per site, and is to be multiplied by both coverages. The adsorbate's atoms vibrate harmonically on a rigid slab, with imaginary modes and those under 50 cm⁻¹ raised to that, which understates the entropy of what is loosely bound.", "°C": [200, 300, 400], "forward": {"rev-vdW-DF2_zero_point_change_to_the_top_eV": 0.0, "rev-vdW-DF2_prefactor_over_the_top_at_300_°C_per_s": "1.2e+13", "log10_rate_constant_per_s": {"rev-vdW-DF2": [13.0, 13.1, 13.1], "r²SCAN+rVV10": [13.0, 13.1, 13.1], "optB88-vdW": [13.0, 13.1, 13.1], "RPBE": [12.9, 13.0, 13.1], "range": [0.1, 0.1, 0.0], "range_without_RPBE": [0.0, 0.0, 0.0]}}, "backward": {"rev-vdW-DF2_zero_point_change_to_the_top_eV": 0.04, "rev-vdW-DF2_prefactor_over_the_top_at_300_°C_per_s": "1.6e+13", "log10_rate_constant_per_s": {"rev-vdW-DF2": [0.8, 3.0, 4.6], "r²SCAN+rVV10": [-0.7, 1.7, 3.5], "optB88-vdW": [2.0, 4.0, 5.4], "RPBE": [1.8, 3.8, 5.2], "range": [2.7, 2.3, 1.9], "range_without_RPBE": [2.7, 2.3, 1.9]}}}, "in_rev-vdW-DF2": {"apart": {"SiH(CH3)2*": "Si to 1 Ir", "Si(CH3)2*": "Si to 2 Ir", "H*": "H to 1 Ir"}, "along_the_path": {"before": {"eV_against_the_top_on_the_structures_mesh": 0.0, "parting_Si5–H6_Å": 1.51, "bonded": "Si to 1 Ir"}, "top": {"eV_against_the_top_on_the_structures_mesh": 0.0, "parting_Si5–H6_Å": 1.51, "bonded": "Si to 1 Ir"}, "after": {"eV_against_the_top_on_the_structures_mesh": -1.09, "parting_Si5–H6_Å": 2.23, "bonded": "Si to 2 Ir; H to 1 Ir"}}, "at_the_top": {"bonds_to_the_slab_Å": {"Si5–Ir(s)": [2.42]}, "own_bonds_Å": {"C1–Si5": 1.89, "Si5–H6": 1.51, "Si5–C7": 1.89}, "bader_charge_e": 0.47, "bader_charges_e": {"C1": -0.7, "Si5": 2.46, "C7": -0.7}, "work_function_eV": {"clean": 5.75, "with_it": 5.36}, "d_band_centre_of_the_bonded_atoms_when_clean_eV": -2.13, "largest_move_of_a_slab_atom_Å": 0.1, "wavenumbers_cm-1": "30 39 43 151 166 199 205 214 282 585 627 639 663 722 810 840 853 1218 1227 1382 1384 1391 1396 2044 2918 2918 2990 2991 2999 3001", "structure_Å": "C1 0.00 0.00 3.30; H2 0.92 -0.48 2.93; H3 0.07 1.08 3.10; H4 -0.05 -0.15 4.39; Si5 -1.55 -0.74 2.51; H6 -1.57 -2.20 2.86; C7 -3.07 0.05 3.30; H8 -3.02 -0.09 4.39; H9 -4.00 -0.40 2.93; H10 -3.11 1.13 3.09; Ir(s) -1.55 -0.52 0.10"}}, "run_times": ["a search for a fragment's poses with the learned potential PET-MAD (106 atoms): 649 s on 16 vCPUs (AMD EPYC).", "a search for a step's saddles with the learned potential PET-MAD (106 atoms): 917 s on 16 vCPUs (AMD EPYC).", "rev-vdW-DF2 search for a saddle and its ends in our DFT code, with the learned potential PET-MAD choosing the steps (106 atoms): 1,867 s on 16 vCPUs (Intel Xeon).", "rev-vdW-DF2 relaxation of a slab in our DFT code (96 atoms): 58 s on 16 vCPUs (AMD EPYC).", "rev-vdW-DF2 single point on a slab in our DFT code, with a search for lower electronic states, 3 runs (96 to 106 atoms): 30 to 884 s each on 16 vCPUs (AMD EPYC, Intel Xeon).", "r²SCAN+rVV10 single point on a slab in our DFT code, with a search for lower electronic states, 2 runs (96 to 106 atoms): 206 to 551 s each on 16 vCPUs (AMD EPYC, Intel Xeon).", "optB88-vdW single point on a slab in our DFT code, with a search for lower electronic states, 2 runs (96 to 106 atoms): 52 to 239 s each on 16 vCPUs (AMD EPYC, Intel Xeon).", "RPBE single point on a slab in our DFT code, with a search for lower electronic states, 2 runs (96 to 106 atoms): 39 to 120 s each on 16 vCPUs (AMD EPYC, Intel Xeon).", "rev-vdW-DF2 force constants of an adsorbate by finite differences in our DFT code, 2 runs (106 atoms): 694 to 750 s each on 16 vCPUs (AMD EPYC)."]}